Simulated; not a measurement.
{"formula": "Zr5IrZn4", "space_group": "P4/mmm", "property": "Bader charges", "method": {"name": "r²SCAN, with Bader's analysis of the density", "program": "our DFT code", "known_error": "In our tests on over 100 crystals, our DFT code's and VASP's mean charges of an element differed by 0.01 e in the median, and by about 0.3 e at most, in perchlorates, where our DFT code's match a calculation with all the electrons."}, "notes": ["Sites are numbered by element in the order of the structure's list, and are given only where an element's atoms differ by 0.05 e or more.", "A Bader charge is not an oxidation state: in a salt it's usually smaller, and in an alloy it also counts how the atoms share the space.", "Our own script averages the atoms' charges, and gives any maximum of the density on a bond between two like atoms of a non-metal or metalloid to those atoms.", "Electrons between the atoms, as in an electride, count as an atom's unless the density has a maximum there.", "The values leave out spin–orbit coupling."], "structure": {"cell": {"a": 3.338, "c": 16.373}, "sites": [["Zr", "1a", 0, 0, 0], ["Zr", "2g", 0, 0, 0.2018], ["Zr", "2g", 0, 0, 0.4035], ["Ir", "1d", 0.5, 0.5, 0.5], ["Zn", "2h", 0.5, 0.5, 0.1004], ["Zn", "2h", 0.5, 0.5, 0.3016]], "relaxed_in": "r²SCAN", "starting_structure": "a calculated one from the Alexandria database"}, "values": {"mean_charges_e": {"Zr": 1.25, "Ir": -1.95, "Zn": -1.07}, "charges_of_unlike_sites_e": {"Zr1": 1.11, "Zr2": 1.1, "Zr3": 1.46}, "mean_basin_volumes_Å3": {"Zr": 15.9, "Ir": 24.3, "Zn": 19.7}}, "ground_state": {"method": "r²SCAN", "program": "our DFT code", "energy_above_hull_meV_per_atom": 37, "magnetic_order": "none"}, "run_times": {"this_property": ["Our DFT code, r²SCAN single point with Bader charges (10 atoms, 484 k-points): 33 s on 4 vCPUs (AMD EPYC)."]}}